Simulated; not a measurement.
{"formula": "NH4F", "space_group": "P6_3mc", "property": "refractive index and optical absorption", "method": {"name": "r²SCAN+rVV10 by independent particles, moved to HSE06's gap, without excitons, local fields, phonons or spin–orbit coupling", "program": "dft", "known_error": "In our tests on three crystals of molecules or rare-gas atoms the refractive index was 6 to 9% too high, partly because their relaxed cells are denser than the measured ones."}, "notes": ["The onsets rest on HSE06's gap, which is too narrow in such crystals, and leave out excitons, which lower a real edge and so take back much of that error, or reverse it. In our two tests, that gap lay 0.3 and 0.4 eV above the measured edge of absorption.", "The remaining notes are on the crystal's structure and ground state.", "A real form can lie above another if it is made at high pressure or temperature. DFT can also misrank two forms, as r²SCAN puts rutile above anatase, and hcp Co above bcc.", "In a crystal of molecules, the gap in r²SCAN+rVV10 was typically 35 to 45% narrower than by G₀W₀ in our tests."], "caution": "The crystal's structure or ground state is in some doubt; see the notes after the results.", "structure": {"cell": {"a": 4.42, "c": 7.123}, "sites": [["N", "2b", "1/3", "2/3", 0], ["H", "2b", "1/3", "2/3", 0.1462], ["H", "6c", 0.4617, 0.5383, 0.9517], ["F", "2b", "1/3", "2/3", 0.3781]], "relaxed_in": "r²SCAN+rVV10", "starting_structure": "a measured one, of the deuterated compound, from the Crystallography Open Database"}, "values": {"refractive_index_at_long_wavelengths": 1.32, "electronic_permittivity": 1.74, "refractive_index_at_589_nm": 1.32, "birefringence_at_long_wavelengths": 0.0, "birefringence_at_589_nm": 0.0, "abbe_number": 91, "onset_of_direct_absorption_at_1_per_μm_eV": 8.31, "onset_above_band_gap_eV": 0.47, "onset_of_direct_absorption_at_10_per_μm_eV": 8.63, "direct_absorption_at_589_nm_per_μm": 0, "efficiency_of_an_ideal_solar_cell_0.5_μm_thick_by_direct_absorption_percent": 0.0}, "measured": ["Measured: refractive index 1.315 (solid, at 589 nm)."], "ground_state": {"method": "r²SCAN+rVV10", "program": "dft", "energy_above_hull_meV_per_atom": 11, "magnetic_order": "none"}, "notes_on_the_results": {"notes": ["Every transition is moved up by 1.41 eV, which makes the least direct gap 8.12 eV, as in HSE06. The band gap in HSE06 is 7.84 eV, and without phonons nothing is absorbed between the two.", "The transition across r²SCAN+rVV10's least direct gap, at Γ, is forbidden or nearly so: its Kane energy 2|p|²/m is under 0.01 eV. The first transition at that point whose mean Kane energy is 1 eV or more lies 0.19 eV higher.", "The polarisations' onsets lie close together: their spread, from where one reaches 1 per μm to where all do, is 0.02 eV.", "Up to 15 eV, the mean ε₂, smoothed by 0.1 eV, has peaks of 0.55 at 9.8 eV, 0.87 at 11.8 eV and 1.3 at 13.6 eV.", "The remaining notes are on the crystal's structure and ground state.", "The crystal lies 11 meV per atom above another structure of this formula, one from our own calculations in space group P-43m."]}, "run_times": {"this_property": ["HSE06 single point with band energies (12 atoms, 75 k-points, bands at 5 k-points): 14 s on 16 vCPUs (Intel Xeon).", "r²SCAN+rVV10 single point with independent-particle optics (12 atoms, 196 k-points, 50 bands, k·p interpolation between the k-points): 34 s on 4 vCPUs (Intel Xeon).", "r²SCAN+rVV10 single point with independent-particle optics (12 atoms, 196 k-points, 1 k-point for the optics, 24 empty bands): 18 s on 4 vCPUs (Intel Xeon).", "Together these used 7.2 vCPU-minutes."]}}